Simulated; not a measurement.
{"formula": "Cu2P2O7", "space_group": "C2/m", "property": "refractive index and optical absorption", "method": {"name": "r²SCAN by independent particles, moved to HSE06's gap, without excitons, local fields, phonons or spin–orbit coupling", "program": "dft", "known_error": "We have no test on magnets, and in our tests on 54 other crystals with direct gaps over 1.2 eV, it missed the refractive index measured below the gap by 3% on average."}, "notes": ["The onsets share the error of HSE06's gap. In our tests on nine magnetic oxides of copper, HSE06's gap was always wider than the measured one, by 1.4 eV on average.", "The remaining notes are on the crystal's structure and ground state.", "r²SCAN can choose the wrong magnetic order, or give one to a crystal that really has none."], "caution": "Some of these results are doubtful; see the notes after them.", "values": {"refractive_index_at_long_wavelengths": 1.76, "electronic_permittivity": 3.08, "refractive_index_at_589_nm": 1.79, "refractive_index_at_589_nm_by_polarisation": {"at 28° from a": 1.65, "at 48° from c": 1.83, "along b": 1.87}, "birefringence_at_long_wavelengths": 0.19, "birefringence_at_589_nm": 0.219, "abbe_number": 31, "onset_of_direct_absorption_at_1_per_μm_eV": 4.34, "onset_above_band_gap_eV": 0.1, "onset_of_direct_absorption_at_10_per_μm_eV": 4.63, "direct_absorption_at_589_nm_per_μm": 0, "efficiency_of_an_ideal_solar_cell_0.5_μm_thick_by_direct_absorption_percent": 0.0}, "structure": {"cell": {"a": 6.945, "b": 8.122, "c": 4.576, "beta": 110.07}, "sites": [["Cu", "4g", 0, 0.3118, 0], ["P", "4i", 0.199, 0, 0.4086], ["O", "2c", 0, 0, 0.5], ["O", "4i", 0.3786, 0, 0.7223], ["O", "8j", 0.2019, 0.155, 0.2274]], "relaxed_in": "r²SCAN", "starting_structure": "a calculated one from the Materials Project"}, "ground_state": {"method": "r²SCAN", "program": "dft", "energy_above_hull_meV_per_atom": 0, "magnetic_order": "antiferromagnetic"}, "notes_on_the_results": {"notes": ["Every transition is moved up by 2.71 eV, which makes the least direct gap 4.34 eV, as in HSE06. The band gap in HSE06 is 4.24 eV, and without phonons nothing is absorbed between the two.", "The transition across r²SCAN's least direct gap is weak: its Kane energy 2|p|²/m is 0.03 eV, as a mean over polarisations. No transition at that point up to 3.0 eV higher has a mean Kane energy of 1 eV.", "The polarisations' onsets lie close together: their spread, from where one reaches 1 per μm to where all do, is 0.06 eV.", "Up to 11 eV, the mean ε₂, smoothed, has 5 peaks, of which the lowest in energy and the most prominent are 2.6 at 4.8 eV, 2.2 at 5.5 eV, 0.91 at 6.5 eV and 0.80 at 8.9 eV.", "The shift exceeds the gap that it corrects, so the strength of the absorption near the edge is uncertain. Where that absorption is strong, the index is uncertain too, even at long wavelengths. In a magnet one shift for all transitions is crude, and those within an ion's own shell, which colour many such crystals, are missing. Local fields, which are strong in a molecule or a molecular ion, would lower the index most along its bonds, and can halve the birefringence.", "The remaining notes are on the crystal's structure and ground state.", "Without a U, the gap in r²SCAN of a compound with moments on an open d shell can be several times too narrow."]}, "run_times": {"this_property": ["HSE06 single point with band energies (22 atoms, 45 k-points, bands at 4 k-points, spin-polarised): 4.0 min on 16 vCPUs (Intel Xeon).", "r²SCAN single point with independent-particle optics, 2 runs (22 atoms, 162 k-points, spin-polarised): 30 s (1 k-point for the optics, 30 empty bands) and 12 min (57 empty bands) on 16 vCPUs (AMD EPYC).", "Together these used 4.4 vCPU-hours."]}}